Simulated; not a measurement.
{"formula": "NbRhGa", "space_group": "P-62m", "property": "plasma frequency and Fermi velocity", "method": {"name": "r²SCAN", "program": "The DFT code and BoltzTraP2 26.3.1", "known_error": "In our tests on 28 metals, its plasma frequencies missed the measured ones by 13% in the median and were mostly too high, most of all in the magnets Fe and FeSn, at 1.7 and 2.6 times the measured."}, "notes": ["BoltzTraP2 interpolated the bands from 144 irreducible k-points. The sums over the Fermi surface are at 300 K, without spin–orbit coupling. The plasma frequency is Drude's, unscreened. All electrons are taken to have one mean free path λ, which isn't calculated. Correlations that make electrons heavier are left out."], "caution": "The crystal's structure or ground state is in some doubt; see the notes after the results.", "structure": {"cell": {"a": 7.419, "c": 2.882}, "sites": [["Nb", "3f", 0.3656, 0, 0], ["Rh", "1a", 0, 0, 0], ["Rh", "2d", "1/3", "2/3", 0.5], ["Ga", "3g", 0.7031, 0, 0.5]], "relaxed_in": "r²SCAN", "starting_structure": "a calculated one from the Alexandria database"}, "values": {"plasma_frequency_eV": 3.41, "rms_fermi_velocity_1e5_m_per_s": 3.55, "resistivity_times_mean_free_path_1e-16_ohm_m2": 17.3, "lowest_plasma_frequency_eV": 2.57, "highest_plasma_frequency_eV": 4.65, "resistivity_times_mean_free_path_along_best_axis_1e-16_ohm_m2": 9.18, "resistivity_times_mean_free_path_along_worst_axis_1e-16_ohm_m2": 31.2}, "ground_state": {"method": "r²SCAN", "program": "dft", "energy_above_hull_meV_per_atom": 26, "magnetic_order": "none"}, "notes_on_the_results": {"notes": ["The plasma frequency is 2.57 eV in the ab plane and 4.65 along c, with a root mean square of 3.41. On their own k-mesh, these sums have 0.54 states per eV and atom at the Fermi level.", "The resistivity times λ is 31.2 × 10⁻¹⁶ Ω m² in the ab plane and 9.18 along c, with a harmonic mean of 17.3.", "The remaining notes are on the crystal's structure and ground state.", "The crystal lies 26 meV per atom above another structure of this formula, one from OQMD in space group P6_3/mmc."]}, "run_times": {"this_property": ["r²SCAN single point with band energies, 2 runs (9 atoms, 378 k-points): 25 s (bands at 72 k-points) and 35 s (bands at 144 k-points) on 4 vCPUs (Intel Xeon).", "r²SCAN single point with band energies (9 atoms, 378 k-points, bands at 320 k-points): 11 s on 16 vCPUs (AMD EPYC).", "BoltzTraP2, band interpolation and Boltzmann transport, 2 runs (9 atoms, 7 bands): 5 s (72 irreducible k-points) and 5 s (144 irreducible k-points) on 4 vCPUs (Intel Xeon).", "Together these used 7.6 vCPU-minutes."]}}